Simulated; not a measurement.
{"what": "Modifying a surface, as before an etch: O replaced by 2 Cl, on bare α-Al₂O₃(0001)", "coverage": "7 exchanges in the cell, which is 5.1 per nm², or 1 for each (1×1) cell of the unreconstructed face", "series": "The coverage changes, through 1, 4, 7 and 10 in the cell.", "method": "Plane-wave PAW DFT in our DFT code, with a smooth cutoff centred on 570 eV, a Γ-centred 2×2 mesh, a dipole correction, and Gaussian smearing of 0.02 eV, extrapolated to zero. Slabs and gases were relaxed in r²SCAN+rVV10. RPBE, rev-vdW-DF2 and HSE06 are single points on the r²SCAN+rVV10 structures and lattice, and of those only rev-vdW-DF2 has dispersion. The cell keeps the untreated lattice, so a modified layer can be strained. Energies have no zero-point, thermal or spin–orbit terms, and none is a barrier. Each slab's energy had a search for lower electronic states, spin-polarised ones included (a lighter one in HSE06). Each gas is the lowest of a few shapes, in each functional's own lowest spin, which needn't be the measured ground state.", "starting_surface": "Al₅₆O₈₄, over 137.0 Å². The slab was cut from the bulk crystal, with 4 Al–O₃–Al layers, of which the lowest is held. Its back is bare and relaxed.", "search": "Basin hopping with short anneals, on the learned potentials PET-MAD-XS and PET-MAD-S (1.6), which have no spin, tried 58,951 structures, with the added atoms on the surface, in its bonds and beneath it. From the lowest, 200 more were tried on another learned potential. The lowest structures at a neighbouring coverage (after a further search) and with other added elements were also tried here, first on a learned potential. The surface's own atoms could move, but none was added or lost beyond the exchange, which fixes only the net composition. A structure didn't count if a molecule had come off, if two like added atoms had bonded, if one lay among the held atoms, or if it stood over 6 Å above the starting top. DFT calculated 23 of them and relaxed 20, with PET-MAD-S choosing the optimiser's steps. The lowest in this cell needn't be the real surface's form, nor one that it can reach.", "known_errors": "This surface's values haven't been checked against measurements. On elemental metals, r²SCAN+rVV10 overbound 14 measured adatoms by a mean 12% of their bonds (0.41 eV), and RPBE erred by 5%. Against nine measured enthalpies of reactions among main-group gases, the bare electronic energies were off by a mean 2% (0.16 eV) in r²SCAN+rVV10, 8% in RPBE, 5% in rev-vdW-DF2 and 2% in HSE06. Against four of tungsten's fluorides, which also lack spin–orbit coupling, r²SCAN+rVV10 overbound by a mean 7% (0.9 eV). Removal energies haven't been checked against measurements, and aren't etch rates. They can jump by several eV between coverages, with how well the hole heals. Of about 1,600 whose remaining atoms another calculation also reached, a fifth were over 10% lower with the rest in its lowest known form. RPBE's removal energies can be far below the others'. In one test each on Si, TiN and HfO₂, relaxing the slabs in RPBE at its own volume raised them by 1, 5 and 19% (up to 0.65 eV), which closed under a fifth of that difference. A second search, twice as hard and from another seed, ended over 0.05 eV a cell above or below the first in 3 of 78 plain overlayers, and in 33 of 76 rebuilt layers. Those 33 differed by a median 3% of the mean reaction energy (0.04 eV), and four by over 10%. On the same structures and one k-point, VASP differed from our DFT code by a mean 0.7% in both 173 reaction energies (0.01 eV) and 100 removal energies (0.03 eV). Lower structures can still have been missed. A rebuilt layer's shift of levels depends on the structure that its search ended in, which all the methods share. In 76 such layers a second search moved it by a mean 22% (0.24 eV) in r²SCAN+rVV10, and by up to 2 eV, with a change of sign. It moved 78 plain overlayers' shifts by a mean 4%, and seven of those by 0.05 to 0.5 eV.", "lowest_structure_in_r²SCAN+rVV10": "Back bonds broken in the cell, besides those of the atoms that were exchanged: 4. Added atoms that lie beneath a neighbour: 3. Atoms other than H, N, O, S and halogens that lie over 1.2 Å from the starting places that they best match: 6 Al (up to 5.8 Å; 1 lifted by over 1.5 Å, and at most 4.8). New bonds among the surface's own atoms: 7 Al–O.", "reaction_energies_eV (negative is downhill)": [{"reaction": "O(surface) + 2 HCl(g) → 2 Cl(surface) + H₂O(g)", "mean_from_the_starting_surface": {"r²SCAN+rVV10": -0.9, "RPBE": -0.7, "rev-vdW-DF2": -0.85, "HSE06": -0.75}, "methods_on_its_sign": "they agree", "mean_from_4_to_7_in_the_cell": {"r²SCAN+rVV10": 0.16, "RPBE": 0.55, "rev-vdW-DF2": 0.19, "HSE06": 0.39}}, {"reaction": "O(surface) + Cl₂(g) → 2 Cl(surface) + 1/2 O₂(g)", "mean_from_the_starting_surface": {"r²SCAN+rVV10": -0.33, "RPBE": -0.15, "rev-vdW-DF2": -0.15, "HSE06": -0.09}, "methods_on_its_sign": "they agree"}], "taking_off_an_atom": {"about": "The energy to take one atom of the surface into the gas, alone or with ligands from within 5 Å. PET-MAD-S ranked up to 12 unlike atoms that have enough within that reach, mostly with only their own and the nearest others, and DFT relaxed what the easiest of those left behind. That had no further search, so each value is an upper bound on its reaction's energy in this cell. A lone atom was taken from a modified site. Bonds and moves are net changes, since a like atom can drop into the hole. Only these products were tried.", "from_this_surface": [{"leaves_as": "AlCl₃(g)", "its_unpaired_electrons_in_r²SCAN+rVV10": 0, "energy_eV": {"r²SCAN+rVV10": 1.38, "RPBE": 0.11, "rev-vdW-DF2": 1.2, "HSE06": 0.72}, "methods_on_the_sign": "they agree", "bonds_cut": {"Al–Cl": 2}, "its_ligands": "It had 3 of its 3 ligands already.", "atoms_tried": 8, "largest_move_of_the_rest_Å": 0.64}]}, "the_modified_layer": {"about": "All in r²SCAN+rVV10, as means over each group. For the surface's own atoms, two numbers are the values before and after the modification. Bonds are judged by distance. A back bond joins two of the starting surface's atoms, other than H and terminal groups, and counts as broken once it's 25% longer or another atom has gone into it. ICOHP (more negative for a stronger covalent bond, and not a bond energy) and the bond order ICOBI come from our DFT code's own, still provisional projection, and compare only between bonds of the same elements. Bader's charges are left out where their basins are in doubt. Löwdin's depend on the projection, and show only trends.", "added_atoms": [{"atoms": "6 Cl, bonded to 1 Al", "height_over_those_Å": 1.38, "Bader_charge_e": -0.82, "Löwdin_charge_e": -0.28, "Cl–Al": {"length_Å": 2.09, "ICOHP_eV": -7.45, "ICOBI": 0.91}}, {"atoms": "5 Cl, bonded to 2 Al", "height_over_those_Å": 1.25, "Bader_charge_e": -0.83, "Löwdin_charge_e": -0.15, "Cl–Al": {"length_Å": 2.319, "range_Å": [2.17, 2.53], "ICOHP_eV": -4.78, "ICOBI": 0.54}}, {"atoms": "2 Cl, bonded to 2 Al, with at least one of those over 0.6 Å above it", "height_over_those_Å": -0.02, "Bader_charge_e": -0.84, "Löwdin_charge_e": -0.18, "Cl–Al": {"length_Å": 2.311, "range_Å": [2.24, 2.39], "ICOHP_eV": -4.52, "ICOBI": 0.52}}, {"atoms": "1 Cl, bonded to 3 Al, with at least one of those over 0.6 Å above it", "height_over_those_Å": 0.92, "Bader_charge_e": -0.86, "Löwdin_charge_e": -0.12, "Cl–Al": {"length_Å": 2.467, "range_Å": [2.3, 2.58], "ICOHP_eV": -3.34, "ICOBI": 0.37}}], "lowest_and_highest_added_atom_over_the_starting_top_Å": [0.55, 5.36], "mean_distance_to_the_nearest_like_added_atom_Å": {"Cl": 3.33}, "the_surface's_atoms": [{"atoms": "6 Al, bonded to 1 Cl of the added atoms", "rise_Å": 0.14, "Bader_charge_e": [2.58, 2.57], "change_of_Löwdin_charge_e": -0.1, "back_bonds_an_atom": {"before": 5.0, "kept": 4.2, "lost_in_the_exchange": 0.8}, "kept_back_bonds": {"to": "O", "length_Å": [1.847, 1.853], "ICOHP_eV": [-5.25, -5.13], "ICOBI": [0.46, 0.456]}}, {"atoms": "2 Al, bonded to 2 Cl of the added atoms", "rise_Å": 0.8, "Bader_charge_e": [2.55, 2.55], "change_of_Löwdin_charge_e": -0.32, "back_bonds_an_atom": {"before": 3.0, "kept": 2.0, "broken": 0.5, "lost_in_the_exchange": 0.5, "new": {"O": 0.5}}, "kept_back_bonds": {"to": "O", "length_Å": [1.687, 1.763], "ICOHP_eV": [-6.94, -5.84], "ICOBI": [0.701, 0.549]}}, {"atoms": "3 Al, bonded to 3 Cl of the added atoms", "rise_Å": 1.17, "Bader_charge_e": [2.55, 2.53], "change_of_Löwdin_charge_e": -0.41, "back_bonds_an_atom": {"before": 3.0, "kept": 1.0, "lost_in_the_exchange": 2.0, "new": {"O": 1.0}}, "kept_back_bonds": {"to": "O", "length_Å": [1.687, 1.793], "ICOHP_eV": [-6.94, -5.54], "ICOBI": [0.701, 0.514]}}, {"atoms": "1 lifted Al, bonded to 4 Cl of the added atoms", "rise_Å": 4.81, "Bader_charge_e": [2.6, 2.47], "change_of_Löwdin_charge_e": -0.37, "back_bonds_an_atom": {"before": 6.0, "kept": 0.0, "broken": 3.0, "lost_in_the_exchange": 3.0}}], "broken_back_bonds_in_the_cell": 4}, "levels_eV": {"about": "The edges are the highest filled and lowest empty levels on the mesh, from the vacuum over the top face. The whole slab's are often states of its untreated back. They are a thin slab's, which may be surface states, and aren't the bulk's ionisation energy or electron affinity.", "edges": {"r²SCAN+rVV10": {"before": {"whole_slab": [-6.65, -1.29]}, "after": {"whole_slab": [-8.11, -4.46]}}, "HSE06": {"before": {"whole_slab": [-7.37, -1.19]}, "after": {"whole_slab": [-8.74, -4.45]}}}, "rise_of_the_vacuum_level_over_the_held_atoms'_potential": {"r²SCAN+rVV10": 3.25, "RPBE": 3.19, "rev-vdW-DF2": 3.06, "HSE06": 3.33}}, "other_structures": {"others_that_r²SCAN+rVV10_relaxed_to_within_0.01_to_0.2_eV_a_cell": 7, "some_with_other_sites_or_bonds (which needn't be the next lowest)": [{"r²SCAN+rVV10_energy_above_this_one_eV_a_cell": 0.03, "added_atoms": "7 Cl bonded to 1 Al; 5 Cl bonded to 2 Al; 2 Cl bonded to 2 Al, with at least one of those over 0.6 Å above it. Broken bonds of the surface's own: 4. New ones: 8."}, {"r²SCAN+rVV10_energy_above_this_one_eV_a_cell": 0.09, "added_atoms": "8 Cl bonded to 2 Al; 5 Cl bonded to 1 Al; 1 Cl bonded to 1 Al, with at least one of those over 0.6 Å above it. Broken bonds of the surface's own: 7. New ones: 9."}, {"r²SCAN+rVV10_energy_above_this_one_eV_a_cell": 1.16, "added_atoms": "8 Cl bonded to 1 Al; 5 Cl bonded to 2 Al; 1 Cl bonded to 3 Al. Broken bonds of the surface's own: 0. New ones: 4."}]}, "structure": {"about": "Relaxed in r²SCAN+rVV10, in Cartesian Å, and without its 63 deepest atoms.", "cell": [[12.576, 0.0, 0.0], [-6.288, 10.891, 0.0], [0.0, 0.0, 26.0]], "added": ["Cl 4.27 6.22 14.12", "Cl 4.97 2.91 12.97", "Cl 2.92 0.14 11.61", "Cl 6.25 0.03 11.47", "Cl 2.38 4.81 11.44", "Cl -0.30 7.07 11.37", "Cl 3.08 7.96 11.24", "Cl 0.11 2.28 11.23", "Cl 6.60 8.82 11.21", "Cl 10.09 0.14 11.10", "Cl 5.40 5.69 10.79", "Cl -2.28 3.98 9.74", "Cl 5.42 2.85 9.32", "Cl -3.21 8.14 9.31"], "others": ["Al 4.33 4.85 12.56", "Al -4.42 9.86 10.23", "Al 10.75 1.80 9.85", "Al 3.34 6.12 9.70", "Al 5.59 0.60 9.58", "Al 3.82 9.19 9.55", "Al -0.04 7.30 9.30", "Al 0.92 2.62 9.20", "O -4.79 10.64 8.73", "O 1.60 6.68 8.71", "O 4.19 0.02 8.67", "O 4.12 7.45 8.64", "O 2.48 2.14 8.64", "O -0.26 8.90 8.59", "O 0.59 4.22 8.59", "O -0.51 1.61 8.58", "O 5.22 9.63 8.55", "O 2.39 9.34 8.54", "O 3.24 4.79 8.54", "O 9.62 1.54 8.51", "O 6.97 0.51 8.51", "O -1.33 6.35 8.46", "Al 3.69 3.23 7.84", "Al 6.29 10.82 7.79", "Al -0.88 4.78 7.79", "Al -1.72 9.45 7.74", "Al 2.61 7.80 7.65", "Al 8.09 1.51 7.63", "Al 2.73 0.60 7.62", "Al 0.95 9.86 7.54", "Al 1.79 5.16 7.45", "Al 5.30 8.26 7.29", "Al -2.62 6.77 7.21", "Al 10.74 1.97 7.13", "O 3.92 1.74 6.56", "O -3.15 9.87 6.55", "O -2.30 5.11 6.54", "O 1.09 0.97 6.51", "O -4.16 7.27 6.49", "O -0.70 3.24 6.48", "O 6.59 9.42 6.48", "O 5.73 6.74 6.46", "O 0.21 5.63 6.45", "O 2.18 3.62 6.44", "O -0.65 10.29 6.44", "O 1.28 8.28 6.43", "O -1.52 7.96 6.43", "O 2.89 6.36 6.43", "O 4.68 4.11 6.42", "O 11.19 0.41 6.41", "O 8.39 0.13 6.41", "O 7.53 4.73 6.39", "O 6.72 2.05 6.38", "O 3.78 8.71 6.36", "O 9.17 2.54 6.36", "Al 6.29 3.69 5.75", "Al 5.35 1.00 5.68", "Al -4.43 8.86 5.67", "Al 4.43 5.79 5.67", "Al 0.89 2.57 5.65", "Al 0.01 7.28 5.61", "Al 9.03 4.20 5.59", "Al 3.58 10.33 5.58", "Al 7.24 6.32 5.46", "Al 3.51 3.14 5.21", "Al -6.26 10.87 5.18", "Al -0.87 4.67 5.16", "Al -1.77 9.36 5.16", "Al 2.67 7.78 5.12", "Al 8.10 1.49 5.10"]}, "beyond_DFT": {"method": "The RPA is exact exchange and the random-phase approximation's correlation on PBEsol's orbitals, in our DFT code, as single points without spin on the r²SCAN+rVV10 structures, and rSE adds renormalised single excitations. The slabs have one shifted k-point, or 2×2 where that needed a large correction, and 10 Å or more of vacuum, and the response a cutoff of 200 eV, with our DFT code's own corrections for the mesh and that cutoff. A 2×2 mesh moved three such energies by at most 2%, and six with large corrections by 1 to 22% (about 0.02 eV at most). 400 eV moved three on Si(100) by about 1%. These values haven't been checked against measurements.", "k_mesh": "1×1", "reaction": "O(surface) + 2 HCl(g) → 2 Cl(surface) + H₂O(g)", "mean_from_the_starting_surface_eV": {"RPA": -0.73, "RPA+rSE": -0.72}}, "run_times": ["r²SCAN+rVV10 relaxation of the starting surface in our DFT code, with other functionals' single points (140 atoms): 652 s on 16 vCPUs (AMD EPYC).", "r²SCAN+rVV10 relaxations of a gas in our DFT code, with other functionals' single points, 5 runs (2 to 4 atoms): 64 to 800 s each on 8 vCPUs (AMD EPYC).", "relaxations with the treatment undone, on the learned potential PET-MAD-S (1.6): 198 s on 16 vCPUs (AMD EPYC 9755).", "HSE06 single points in our DFT code, from r²SCAN+rVV10's states, 2 runs (140 to 147 atoms): 32 to 59 s each on one H200.", "basin hopping on the learned potentials PET-MAD-XS and PET-MAD-S (1.6), 3 runs (147 atoms): 7,049 to 9,258 s each on 16 vCPUs (AMD EPYC, Intel Xeon).", "random changes to structures, with no calculation: 10 s on 4 vCPUs (Intel Xeon).", "relaxations with a learned potential, and not DFT, 6 runs (147 atoms): 2 to 39 s each on one shared H100.", "r²SCAN+rVV10 relaxations of a coverage's candidates in our DFT code, with other functionals' single points, 2 runs (147 atoms): 1,315 to 4,421 s each on 16 vCPUs (AMD EPYC, AMD EPYC 9755).", "r²SCAN+rVV10 relaxations of the surfaces that products leave behind, in our DFT code, with other functionals' single points (143 atoms): 851 s on 16 vCPUs (AMD EPYC).", "the RPA on PBEsol's orbitals, in our DFT code, 2 runs (140 to 147 atoms): 72 to 73 s each on one H200.", "the RPA on PBEsol's orbitals, in our DFT code, 2 runs (2 to 3 atoms): 12 to 14 s each on one H100."]}